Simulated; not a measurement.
{"formula": "MgCdZn2O4", "space_group": "I-42m", "property": "surface energy and band edges", "of": {"face": "(1 0 2)", "termination": "O, with MgCdZn2O2 at 0.12 Å beneath it as cut"}, "method": {"name": "r²SCAN on a slab, with HSE06 for the band edges that are marked so", "program": "dft", "known_error": "In our tests on ten faces, ionisation energies were on average 0.4 eV off in HSE06 and 0.8 in r²SCAN, and up to 1.1 and 1.7 too low (MgO), and seven faces' affinities 0.3 and 0.4 eV off on average, and up to 0.9 and 1.2; the surface energy is untested."}, "notes": ["The cut breaks 6.4 Zn–O (1.99 Å), 3.2 Cd–O (2.18 Å) and 3.2 Mg–O (1.96 Å) bonds per nm², for the two new faces together.", "The slab is bare and stoichiometric. A learned potential (PET-OMat) chose its cut and starting positions, from which r²SCAN relaxed it, with its middle held. A reconstruction may have been missed.", "The remaining notes are on the crystal's structure and ground state.", "The gap of an oxide of Zn, Cd, In or tetravalent Sn in r²SCAN is often half the real one."], "structure": {"cell": {"a": 4.715, "c": 9.195}, "sites": [["Mg", "2a", 0, 0, 0], ["Cd", "2b", 0, 0, 0.5], ["Zn", "4d", 0, 0.5, 0.25], ["O", "8i", 0.2293, 0.2293, 0.1334]], "relaxed_in": "r²SCAN", "starting_structure": "a calculated one from the Alexandria database", "slab": {"atoms": 88, "thickness_A": 18.1, "surface_cell": {"a": 4.71, "b": 13.17, "gamma": 90.0}}}, "values": {"surface_energy_J_per_m2": 1.14, "ionisation_energy_eV": 5.9, "electron_affinity_eV": 4.57, "ionisation_energy_hse06_eV": 6.67, "electron_affinity_hse06_eV": 4.2, "gap_at_face_eV": 1.33, "tensile_surface_stress_averaged_over_directions_N_per_m": -0.7, "outer_atoms_move_out_from_slab_middle_A": {"O": -0.04}}, "ground_state": {"method": "r²SCAN", "program": "dft", "energy_above_hull_meV_per_atom": 72, "magnetic_order": "none"}, "run_times": {"this_property": ["The learned potential PET-OMat, first guess at the structure, which DFT may not use (8 atoms): 10 s on 4 vCPUs (AMD EPYC).", "The learned potential PET-OMat, screening and relaxations of candidate slabs, 3 runs (at most 128 atoms): from 51 s (1 face) to 4.8 min (12 faces) on 16 vCPUs, summing to 7.0 min.", "r²SCAN relaxation in a fixed cell (56 atoms, 8 k-points, cell with vacuum, 4 steps): 4 s on one H100 GPU.", "r²SCAN single point, 3 runs: from 7 s (8 atoms, 128 k-points) to 2.5 min (56 atoms, 10 k-points, cell with vacuum) on 4 vCPUs (Intel Xeon), summing to 2.8 min.", "r²SCAN relaxation in a fixed cell, 5 runs (cell with vacuum): from 12 s (32 atoms, 9 k-points, 4 steps) to 58 s (88 atoms, 8 k-points, 4 steps) on 16 vCPUs (AMD EPYC), summing to 2.1 min.", "r²SCAN single point, 4 runs (cell with vacuum): from 14 s (40 atoms, 25 k-points) to 41 s (88 atoms, 10 k-points) on 16 vCPUs (AMD EPYC), summing to 89 s.", "r²SCAN single point, 6 runs: from 9 s (8 atoms, 150 k-points) to 32 s (32 atoms, 16 k-points, cell with vacuum) on 4 vCPUs (AMD EPYC), summing to 2.2 min.", "r²SCAN single point with band energies, 3 runs (cell with vacuum): from 29 s (40 atoms, 25 k-points, bands at 28 k-points) to 1.7 min (88 atoms, 10 k-points, bands at 18 k-points) on 16 vCPUs (AMD EPYC), summing to 2.8 min.", "r²SCAN single point with band energies, 2 runs (8 atoms, bands at 1 k-point): 6 s (75 k-points) and 8 s (147 k-points) on 4 vCPUs (AMD EPYC).", "HSE06 single point with band energies (8 atoms, 147 k-points, bands at 1 k-point): 11 s on 16 vCPUs (AMD EPYC).", "HSE06 single point, 3 runs (cell with vacuum): from 19 s (24 atoms, 9 k-points) to 50 s (56 atoms, 3 k-points) on 16 vCPUs (AMD EPYC), summing to 1.9 min.", "Together these used 4.5 vCPU-hours and 4 s of an H100.", "These runs were for 3 cuts of its faces together."]}}